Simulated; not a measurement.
{"formula": "Nb3W2Mo3", "space_group": "Immm", "property": "electric field gradients and quadrupole couplings", "method": {"name": "r²SCAN", "program": "dft", "known_error": "In our tests on 74 crystals, 83 quadrupole couplings of various elements lay typically 10% from the measured ones, and within 25% four times in five, though small ones can be far off."}, "notes": ["The gradients are for atoms at rest. Vzz is the tensor's principal value of largest size. A coupling is the size of eQVzz/h, for the isotope's tabulated quadrupole moment Q (Stone, IAEA, INDC(NDS)-0833, 2021). A site's number counts its element's sites in the structure's order.", "Spin–orbit coupling is left out, which can move the gradients at and beside W. In our tests it moved some heavy elements' by next to nothing, and Bi's in Bi₂Se₃ by over half.", "We haven't compared a gradient at W with measurement, so the known error doesn't cover it."], "caution": "Some of these results are doubtful; see the notes after them.", "structure": {"cell": {"a": 4.522, "b": 4.539, "c": 12.823}, "sites": [["Nb", "2a", 0, 0, 0], ["Nb", "4j", 0.5, 0, 0.3748], ["W", "4i", 0, 0, 0.2493], ["Mo", "2c", 0.5, 0.5, 0], ["Mo", "4j", 0.5, 0, 0.1269]], "relaxed_in": "r²SCAN", "starting_structure": "a calculated one from the Alexandria database"}, "values": {"sites": {"Nb1": {"Vzz_1e21_V_per_m2": 3.11, "asymmetry": 0.73, "Vzz_axis": "along b", "isotope": "93Nb", "quadrupole_coupling_size_MHz": 24.1, "highest_NQR_line_MHz": 3.84}, "Nb2": {"Vzz_1e21_V_per_m2": 1.56, "asymmetry": 0.02, "Vzz_axis": "along b", "isotope": "93Nb", "quadrupole_coupling_size_MHz": 12.1, "highest_NQR_line_MHz": 2.01}, "W": {"Vzz_1e21_V_per_m2": -3.07, "asymmetry": 0.16}, "Mo1": {"Vzz_1e21_V_per_m2": -3.27, "asymmetry": 0.45, "isotope": "95Mo", "quadrupole_coupling_size_MHz": 1.74, "highest_NQR_line_MHz": 0.504}, "Mo2": {"Vzz_1e21_V_per_m2": -1.41, "asymmetry": 0.71, "isotope": "95Mo", "quadrupole_coupling_size_MHz": 0.75, "highest_NQR_line_MHz": 0.208}}}, "ground_state": {"method": "r²SCAN", "program": "dft", "energy_above_hull_meV_per_atom": 51, "magnetic_order": "none"}, "notes_on_the_results": {"notes": ["By Löwdin's projections, Nb1's d orbitals hold 4.35 electrons, and dxy + dx²−y² − (dxz + dyz)/2 − dz² is −0.08, with z along the axis of Vzz; Nb2's d orbitals hold 4.37 electrons, and dxy + dx²−y² − (dxz + dyz)/2 − dz² is −0.03, with z along the axis of Vzz. These counts move charge from anions to cations, so they compare only between sites with like neighbours, and to about 0.03 electron. A positive imbalance makes Vzz more positive, but uneven p orbitals, which aren't counted, often outweigh it.", "At W, Mo1 and Mo2, a coarser mesh of k-points may change the gradient by up to a quarter, or by 0.04 × 10²¹ V/m² where it is small.", "The remaining notes are on the crystal's structure and ground state.", "The crystal lies 51 meV per atom above another structure of this formula, one built by analogy with a form of V₃W₂Mo₃, in space group Immm too but with its atoms arranged differently."]}, "run_times": {"this_property": ["r²SCAN single point with electric field gradients, 2 runs (8 atoms): 13 s (1,536 k-points) and 17 s (3,087 k-points) on 16 vCPUs (AMD EPYC).", "r²SCAN single point (8 atoms, 768 k-points): 26 s on 4 vCPUs (AMD EPYC).", "Together these used 9.7 vCPU-minutes."]}}